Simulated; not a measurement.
{"formula": "Sr4Ag3Ge", "space_group": "Pmm2", "property": "relaxed structure and formation energy", "method": {"name": "r²SCAN", "program": "dft", "known_error": "On alloys and other crystals with few anions or none in our tests, it missed measured formation enthalpies by 0.05 eV per atom and volumes by 1.5% on average. Its competing phases and elements may have used any of our builds. Put on one zero, their energies agreed within 0.13 meV per atom in nine of ten, but about one magnetic run in fifty ended in another state."}, "notes": ["A learned potential took the relaxation's first steps, and DFT finished it. No distortion of lower symmetry was looked for, except any that an order of spins or orbitals brings, so the crystal may be unstable against one.", "The hull is built from a list of measured and predicted phases of these elements, in the same method. Most of those were relaxed by a learned potential and then loosely by DFT, which in a few left the potential's cell as it was.", "In our tests the cohesive energies of 22 transition metals missed by 0.4 eV per atom on average, and a compound carries its elements' errors in proportion.", "The states at the Fermi level are averaged over about 0.1 eV.", "A label such as Sr1 counts that element's sites, in the structure's order.", "The formation energy is relative to fcc Sr (ferromagnetic in r²SCAN, unlike the real metal; the moments lower that metal by about 8 meV per Sr atom), fcc Ag and diamond Ge.", "Our list of phases has no other structure of this formula, so none was compared."], "caution": "Some of these results are doubtful; see the notes after them.", "structure": {"cell": {"a": 4.61, "b": 4.684, "c": 11.564}, "sites": [["Sr", "1a", 0, 0, 0], ["Sr", "1b", 0, 0.5, 0.2676], ["Sr", "1c", 0.5, 0, 0.4928], ["Sr", "1d", 0.5, 0.5, 0.7858], ["Ag", "1a", 0, 0, 0.7047], ["Ag", "1b", 0, 0.5, 0.569], ["Ag", "1c", 0.5, 0, 0.1939], ["Ge", "1d", 0.5, 0.5, 0.0705]], "relaxed_in": "r²SCAN", "before_relaxation": {"source": "a calculated one from the Alexandria database", "space_group": "Pmm2", "cell": {"a": 4.501, "b": 4.734, "c": 11.861}, "sites": [["Sr", "1a", 0, 0, 0], ["Sr", "1b", 0, 0.5, 0.2687], ["Sr", "1c", 0.5, 0, 0.4934], ["Sr", "1d", 0.5, 0.5, 0.7851], ["Ag", "1a", 0, 0, 0.7073], ["Ag", "1b", 0, 0.5, 0.5672], ["Ag", "1c", 0.5, 0, 0.2008], ["Ge", "1d", 0.5, 0.5, 0.0641]]}}, "values": {"formation_energy_eV_per_atom": -0.365, "energy_above_hull_meV_per_atom": 59, "cohesive_energy_eV_per_atom": 2.82, "band_gap_eV": 0.0, "states_at_fermi_level_per_eV_per_atom": 0.64, "unenhanced_sommerfeld_coefficient_mJ_per_K2_per_mol_of_atoms": 1.5, "density_g_per_cm3": 4.97, "volume_Å3_per_atom": 31.22, "magnetic_order": "ferromagnetic", "kind_of_order_is_decided_in_this_method": false, "net_moment_μB_per_formula_unit": 0.31, "dimensions_of_bonding": 3, "is_polar": true, "nearest_neighbours_Å": {"Ag–Ge": 2.74, "Ag–Ag": 2.82, "Sr–Ag": 3.22, "Sr–Ge": 3.24}, "neighbours": {"Sr1": "3 Ag (2 at 3.22 and 1 at 3.41 Å), 4 Ge at 3.39 Å and 6 Sr (2 at 3.88 and 4 at 4.12 Å)", "Sr2": "2 Ge at 3.24 Å, 5 Ag (4 at 3.39 and 1 at 3.49 Å) and 6 Sr (2 at 3.88 and 4 at 4.19 Å)", "Sr3": "7 Ag (2 at 3.36, 4 at 3.40 and 1 at 3.46 Å) and 6 Sr (2 at 4.12 and 4 at 4.19 Å)", "Sr4": "1 Ge at 3.29 Å, 6 Ag (2 at 3.41 and 4 at 3.42 Å) and 6 Sr at 4.12 Å", "Ag1 and Ag2": "2 Ag at 2.82 Å (112° apart) and 7 Sr at 3.36 to 3.49 Å", "Ag3": "2 Ge at 2.74 Å (117° apart) and 7 Sr (2 at 3.22, 4 at 3.39 and 1 at 3.46 Å)", "Ge": "2 Ag at 2.74 Å (117° apart) and 7 Sr (2 at 3.24, 1 at 3.29 and 4 at 3.39 Å)"}, "lowest_mixture_of_other_formulas": [{"formula": "SrAg2", "space_group": "Imma", "share_of_atoms": 0.375, "formation_energy_eV_per_atom": -0.287, "structure_is_from": "the Materials Project"}, {"formula": "Sr2Ge", "space_group": "Pnma", "share_of_atoms": 0.375, "formation_energy_eV_per_atom": -0.649, "structure_is_from": "the Materials Project"}, {"formula": "SrAg", "space_group": "Pnma", "share_of_atoms": 0.25, "formation_energy_eV_per_atom": -0.289, "structure_is_from": "the Materials Project"}], "energy_above_that_mixture_meV_per_atom": 59}, "notes_on_the_results": {"notes": ["The magnetic order is undecided, since no order with opposed spins was tried. DFT often gives a metal weak moments that the real one lacks, so this one's may not be real."]}, "run_times": {"relaxation_and_ground_state": ["The learned potential PET-MAD, first guess at the structure, which DFT may not use (8 atoms): 9 s on 4 vCPUs (AMD EPYC).", "r²SCAN single point, 4 runs (8 atoms): from 16 s (128 k-points, light settings) to 34 s (128 k-points, spin-polarised, light settings) on 4 vCPUs (AMD EPYC), summing to 99 s.", "r²SCAN single point (8 atoms, 384 k-points, spin-polarised): 29 s on 16 vCPUs (AMD EPYC).", "r²SCAN relaxation, 2 runs (8 atoms, 168 k-points, spin-polarised, 6 steps): 31 to 44 s each on 16 vCPUs (AMD EPYC).", "r²SCAN single point with band energies (8 atoms, 384 k-points, bands at 186 k-points, spin-polarised): 46 s on 16 vCPUs (AMD EPYC).", "Together these used 47 vCPU-minutes."]}}